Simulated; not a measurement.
{"formula": "EuSe", "space_group": "Fm-3m", "property": "the optical frequencies, with the atoms that move in each", "method": {"name": "lattice dynamics at Γ, starting from the crystal as relaxed in rVV10", "program": "VASP 6.6.1", "run_in": "rVV10", "as_run": ["VASP calculated the vibrations at Γ from displacements in rVV10, for the relaxed crystal, in its magnetic order."], "in_general": "The harmonic frequencies at the zone centre of the primitive cell are calculated in the ground state's own method and magnetic order, for a metal or an insulator. They leave out the longitudinal shift, anharmonicity and the rest of the zone, so they can't show that a crystal is stable. Against 15 or more crystals' measurements, r²SCAN's and HSE06's highest frequency was typically 2 or 3% off, more if soft. Our DFT code gives the force constants, or VASP the forces on displaced atoms, from which our own scripts take them. The scripts impose the crystal's symmetry and the acoustic sum rule, and find the modes.", "caveats": ["The ground state's runs didn't search the filling of the open d or f shell, so a state of lower energy, perhaps with a gap, may have been missed."]}, "notes": ["VASP calculated the vibrations at Γ from displacements in rVV10, for the relaxed crystal, in its magnetic order."], "values": {"lowest_optical_vibration_at_Γ_in_cm⁻¹": 140, "highest_vibration_at_Γ_without_the_longitudinal_shift_in_cm⁻¹": 140}, "structure": {"cell": {"a": 6.113}, "sites": [["Eu", "4a", 0, 0, 0], ["Se", "4b", 0.5, 0.5, 0.5]], "relaxed_in": "rVV10", "starting_structure": "a measured one from the Crystallography Open Database"}, "notes_on_the_results": {"notes": ["Optical vibrations at Γ in cm⁻¹: 140 (×3). Its kinetic energy is 66% Se and 34% Eu.", "Each element's frequency in cm⁻¹, if one of its atoms moved in every primitive cell, all in step, with the other atoms held, as a root mean square over sites and directions: Eu 82 and Se 114. The root mean square of all the frequencies at Γ, with the three acoustic ones as zero, is 99 cm⁻¹."]}, "run_times": {"this_calculation": ["VASP, rVV10 forces in one displaced cell for Γ phonons, 2 runs (2 atoms, 15×15×15 k-mesh, spin-polarised): 2.4 to 3.1 min each on 16 vCPUs (Intel Xeon)."]}}